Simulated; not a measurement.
{"formula": "Ba3Zr2MoO9", "space_group": "C2/m", "property": "altermagnetism and spin splitting", "method": {"name": "r²SCAN+U (U = 2.7 eV on Mo)", "program": "dft", "known_error": "Its classing of a given order agreed with a second analysis for all 137 antiferromagnets in our tests, so it is as sure as the calculated order and structure."}, "notes": ["The remaining notes are on the crystal's structure and ground state.", "The gap in r²SCAN+U may be too narrow, but a U on Mo or W can also open a gap in a crystal that is really a metal.", "r²SCAN+U can choose the wrong magnetic order, or give one to a crystal that really has none.", "With a U, an order of the d orbitals can distort a crystal far more than it really does."], "structure": {"cell": {"a": 10.247, "b": 5.866, "c": 7.218, "beta": 90.68}, "sites": [["Ba", "2a", 0, 0, 0], ["Ba", "4i", 0.3328, 0, 0.6645], ["Zr", "4i", 0.3329, 0, 0.1695], ["Mo", "2c", 0, 0, 0.5], ["O", "2b", 0, 0.5, 0], ["O", "4e", 0.25, 0.25, 0], ["O", "4i", 0.169, 0, 0.3353], ["O", "8j", 0.0794, 0.2444, 0.6632]], "relaxed_in": "r²SCAN+U (U = 2.7 eV on Mo)", "starting_structure": "a calculated one from the Alexandria database"}, "values": {"is_altermagnet": false, "largest_spin_moment_within_a_sphere_μB": 1.08}, "ground_state": {"method": "r²SCAN+U", "program": "dft", "energy_above_hull_meV_per_atom": 1, "magnetic_order": "antiferromagnetic"}, "notes_on_the_results": {"notes": ["In the calculated order, spins are parallel out to 5.87 Å, and opposed in all of the Mo–Mo pairs at 5.90 Å and in all at 7.22 Å. The real crystal's pattern can be another.", "It isn't an altermagnet, since a translation takes one spin's atoms to the other's, which makes the two spins' bands the same at every k-point. None of the orders that were searched is one.", "The remaining notes are on the crystal's structure and ground state.", "The crystal's relaxation began in space group P-3m1 with 15 atoms in the primitive cell, and didn't keep that symmetry."]}}